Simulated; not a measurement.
{"formula": "Hf3TaAl2C2", "space_group": "P3m1", "property": "relaxed structure and formation energy", "method": {"name": "r²SCAN", "program": "dft", "known_error": "On alloys and other crystals with few anions or none in our tests, it missed measured formation enthalpies by 0.05 eV per atom and volumes by 1.5% on average. Its competing phases and elements may have used any of our builds. Put on one zero, their energies agreed within 0.13 meV per atom in nine of ten, but about one magnetic run in fifty ended in another state."}, "notes": ["A learned potential took the relaxation's first steps, and DFT finished it. No distortion of lower symmetry was looked for, except any that an order of spins or orbitals brings, so the crystal may be unstable against one.", "The values with spin–orbit coupling rest on a further run, with no atom moved. All the others leave it out.", "The hull is built from a list of measured and predicted phases of these elements, in the same method. Most of those were relaxed by a learned potential and then loosely by DFT, which in a few left the potential's cell as it was.", "In our tests the cohesive energies of 22 transition metals missed by 0.4 eV per atom on average, and a compound carries its elements' errors in proportion.", "The states at the Fermi level are averaged over about 0.1 eV.", "A label such as Hf1 counts that element's sites, in the structure's order.", "The formation energy is relative to hcp Hf, bcc Ta, fcc Al and graphite.", "Our list of phases has no other structure of this formula, so none was compared."], "structure": {"cell": {"a": 3.205, "c": 14.269}, "sites": [["Hf", "1a", 0, 0, 0], ["Hf", "1a", 0, 0, 0.3291], ["Hf", "1b", "1/3", "2/3", 0.5076], ["Ta", "1b", "1/3", "2/3", 0.8253], ["Al", "1a", 0, 0, 0.671], ["Al", "1b", "1/3", "2/3", 0.1645], ["C", "1c", "2/3", "1/3", 0.4177], ["C", "1c", "2/3", "1/3", 0.9095]], "relaxed_in": "r²SCAN", "before_relaxation": {"source": "a calculated one, made by putting other elements into a structure from the Materials Project or the Crystallography Open Database and relaxing it with the learned potential PET-OMat", "space_group": "P3m1", "cell": {"a": 3.23, "c": 14.248}, "sites": [["Hf", "1a", 0, 0, 0], ["Hf", "1a", 0, 0, 0.3312], ["Hf", "1b", "1/3", "2/3", 0.5079], ["Ta", "1b", "1/3", "2/3", 0.8277], ["Al", "1a", 0, 0, 0.6729], ["Al", "1b", "1/3", "2/3", 0.1651], ["C", "1c", "2/3", "1/3", 0.4196], ["C", "1c", "2/3", "1/3", 0.9094]]}}, "values": {"formation_energy_eV_per_atom": -0.725, "energy_above_hull_meV_per_atom": 38, "cohesive_energy_eV_per_atom": 6.91, "band_gap_eV": 0.0, "states_at_fermi_level_per_eV_per_atom": 0.31, "unenhanced_sommerfeld_coefficient_mJ_per_K2_per_mol_of_atoms": 0.73, "density_g_per_cm3": 10.39, "volume_Å3_per_atom": 15.87, "magnetic_order": "none", "formation_energy_with_spin_orbit_eV_per_atom": -0.729, "band_gap_with_spin_orbit_eV": 0.0, "states_at_fermi_level_with_spin_orbit_per_eV_per_atom": 0.3, "dimensions_of_bonding": 3, "is_polar": true, "nearest_neighbours_Å": {"Ta–C": 2.21, "Hf–C": 2.24, "Ta–Al": 2.88, "Hf–Al": 2.98}, "neighbours": {"Hf1": "3 C at 2.26 Å, 3 Al at 2.99 Å, 3 Ta at 3.11 Å and 6 Hf at 3.21 Å", "Hf2 and Hf3": "3 C at 2.24 to 2.25 Å, 3 Al at 2.98 to 2.99 Å and 9 Hf at 3.15 to 3.21 Å", "Ta": "3 C at 2.21 Å, 3 Al at 2.88 Å, 3 Hf at 3.11 Å and 6 Ta at 3.21 Å", "Al1": "3 Ta at 2.88 Å, 3 Hf at 2.98 Å and 6 Al at 3.21 Å [anticuboctahedron]", "Al2": "6 Hf at 2.99 Å and 6 Al at 3.21 Å [anticuboctahedron]", "C1": "6 Hf (3 at 2.24 and 3 at 2.25 Å) [CHf₆ octahedron]", "C2": "3 Ta at 2.21 Å and 3 Hf at 2.26 Å [CTa₃Hf₃ octahedron]"}, "lowest_mixture_of_other_formulas": [{"formula": "Hf6C5", "space_group": "C2/m", "share_of_atoms": 0.491, "formation_energy_eV_per_atom": -1.04, "structure_is_from": "Alexandria"}, {"formula": "HfAl2", "space_group": "P6_3/mmc", "share_of_atoms": 0.321, "formation_energy_eV_per_atom": -0.512, "structure_is_from": "the Materials Project"}, {"formula": "Ta2Al", "space_group": "P4_2/mnm", "share_of_atoms": 0.107, "formation_energy_eV_per_atom": -0.302, "structure_is_from": "the Materials Project"}, {"formula": "Ta2C", "space_group": "P-3m1", "share_of_atoms": 0.08, "formation_energy_eV_per_atom": -0.698, "structure_is_from": "the Materials Project"}], "energy_above_that_mixture_meV_per_atom": 38}, "notes_on_the_results": {"notes": ["Through its 3 C, Hf1 shares edges with 3 Ta, and corners with 6 Hf (Hf–C–Hf 90°) and 3 Ta. Through their 3 C, Hf2 and Hf3 each share edges with 3 Hf, and corners with 9 Hf (Hf–C–Hf 91 to 180°). Through its 3 C, Ta shares edges with 3 Hf, and corners with 3 Hf and 6 Ta (Ta–C–Ta 93°). That count leaves out Al.", "No lower state came from starting with parallel spins."]}, "run_times": {"relaxation_and_ground_state": ["The learned potential PET-MAD, first guess at the structure, which DFT may not use (8 atoms): 11 s on 4 vCPUs (AMD EPYC).", "r²SCAN single point, 5 runs (8 atoms): from 9 s (288 k-points, light settings) to 24 s (900 k-points) on 4 vCPUs (AMD EPYC), summing to 79 s.", "r²SCAN relaxation, 2 runs (8 atoms): 10 s (432 k-points, 5 steps) and 16 s (900 k-points, 4 steps) on 16 vCPUs (AMD EPYC).", "r²SCAN single point with band energies (8 atoms, 432 k-points, bands at 221 k-points): 10 s on 16 vCPUs (AMD EPYC).", "r²SCAN single point with density of states (8 atoms, 162 k-points, 1,296-point k-mesh for the density of states): 21 s on 4 vCPUs (AMD EPYC).", "r²SCAN+SOC single point with density of states (8 atoms, 162 k-points, 1,296-point k-mesh for the density of states): 17 s on 16 vCPUs (AMD EPYC).", "Together these used 22 vCPU-minutes."]}}